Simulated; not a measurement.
{"formula": "CaLu2O4", "space_group": "Pnma", "property": "point defect", "of": {"defect": "Cl on O's site", "site": ["O", "4c", 0.0781, 0.25, 0.5801]}, "method": {"name": "HSE06 supercell at one k-point, with the atoms held where r²SCAN left them after a search in PBEsol, and corrected for its size", "program": "VASP 6.6.1, with our DFT code for the band gap and the permittivities, and pydefect 0.10.1 for the correction", "known_error": "Twenty donors' levels were 0.13 eV from measured ones on average, but the eight deeper than 0.1 eV were 0.3 off and the worst 1.2."}, "notes": ["Only the nearest neighbours are listed, so longer bonds may be left out.", "The remaining notes are on the crystal's structure and ground state.", "The gap in r²SCAN is typically 20 to 30% too narrow, by our tests."], "caution": "Some of these results are doubtful; see the notes after them.", "values": {"host_band_gap_eV": 5.35, "stable_charges": [1, 0], "further_charges_may_be_stable": true, "transition_levels": [{"charges": "+1/0", "above_valence_band_eV": null, "below_conduction_band_eV": null}]}, "structure": {"cell": {"a": 9.692, "b": 3.285, "c": 11.549}, "sites": [["Ca", "4c", 0.2454, 0.25, 0.1489], ["Lu", "4c", 0.0769, 0.25, 0.8895], ["Lu", "4c", 0.0786, 0.25, 0.3876], ["O", "4c", 0.0781, 0.25, 0.5801], ["O", "4c", 0.2866, 0.25, 0.8185], ["O", "4c", 0.3685, 0.25, 0.5214], ["O", "4c", 0.491, 0.25, 0.2858]], "relaxed_in": "r²SCAN", "starting_structure": "a measured one from the Crystallography Open Database"}, "ground_state": {"method": "r²SCAN", "program": "our DFT code", "energy_above_hull_meV_per_atom": 32, "magnetic_order": "none"}, "notes_on_the_results": {"notes": ["Charges from +1 to −1 were calculated, in a supercell of 84 atoms whose images lie 9.7 Å apart. There, at one mean-value k-point, away from Γ, VASP relaxed twelve defect structures with PBEsol, and then, with r²SCAN, the best at each charge that the defect held. A relaxation stops, often at its first step in the second functional, once it is predicted to gain under 4 meV more in the first or 8 meV in the second, and that gain is counted. One that runs out of steps may have up to 50 meV left. The size correction (after Kumagai and Oba) uses a static permittivity of 18 to 48 by axis. Of three sites it is on the one that is lowest at a charge of +1, by 0.26 and 0.26 eV in PBEsol. Its other charges were started only there, and on another site its levels may differ. Of the four sites that O has, only three were calculated.", "VASP then ran HSE06 on two of the defect's structures and on the perfect cell, with the atoms held. Those are the states that were stable in r²SCAN or might become so, and the hybrid hasn't tested any other charge. The valence-band top is the perfect cell's highest level, moved by r²SCAN's step from its k-point to the true top, and the gap of 5.3 eV is HSE06's by our DFT code.", "As the Fermi level rises through the gap, the defect's charge goes from +1 to 0. (+1/0) isn't settled: at a charge of 0, the study in r²SCAN, with self-interaction taken out, traps its electron, and the hybrid binds it less than that study does, and by under 0.6 eV if at all, on a structure from that study. It isn't known whether the defect can turn negative.", "Counting from the valence-band top, the study from r²SCAN's energies, in the same gap, has (+1/0) at 4.71 eV. That study's energy at a charge of 0 isn't plain r²SCAN's, whose self-interaction tends to spread a carrier. The trapped electron's energy is taken from its orbital, as calculated in the same structure without that carrier. Not all of that study's levels are settled.", "At a charge of +1, it has 3 Lu at 2.60 Å, 2 Ca at 2.61 Å and 5 O at 2.81 to 3.03 Å, where O had 3 Lu at 2.22 to 2.27 Å, 2 Ca at 2.50 Å and 5 O at 2.89 to 2.96 Å.", "With self-interaction taken out, the study in r²SCAN traps an electron 0.63 eV from the conduction-band bottom, at a charge of 0. Methods can differ by half an eV or more on such a carrier, even on one structure.", "At a charge of −1 the extra electrons spread widely from each of the search's usual starting structures that settled in PBEsol, whose conduction band lies too low. So four distorted starting structures were relaxed again at a k-point where that band lies 0.70 eV higher. None gave a settled structure with those electrons localised in the gap. A DX centre isn't ruled out.", "These further numbers aren't settled. A state at a charge of 0 isn't counted, since a carrier is bound less than in r²SCAN with its self-interaction taken out. If it is counted, then by HSE06's own states, at +1 and 0, (+1/0) lies 0.33 eV below the conduction-band bottom.", "No starting structure put a second electron into the first one's distortion, so a state with two may lie lower than any here, which would deepen its level or add one.", "HSE06 often makes so wide a gap too narrow, by a few tenths of an eV or, in the widest, by over 2 eV, so levels may lie further from one edge or both than is given, and one just inside the true gap may be missed."]}, "run_times": {"this_property": ["Our DFT code, r²SCAN single point (28 atoms, 24 k-points): 21 s on 4 vCPUs (Intel Xeon 6975P-C).", "Our DFT code, HSE06 single point (28 atoms, 12 k-points): 70 s on 16 vCPUs (Intel Xeon).", "Our DFT code, r²SCAN single point with band energies (28 atoms, 81 k-points, bands at 4 k-points): 30 s on 4 vCPUs (Intel Xeon 6975P-C).", "Our DFT code, r²SCAN DFPT Γ-point phonons, permittivity and Born charges with their ground state (28 atoms, 24 k-points, further k-points of its own for the field's response): 1.8 min on 16 vCPUs (AMD EPYC).", "pydefect, finite-size charge corrections, 18 runs: 2 to 4 s each on 4 vCPUs, summing to 45 s.", "Its runs, timed or not, include those on the perfect crystal, and the semilocal search for the defect's structures."]}}